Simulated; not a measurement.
{"formula": "C9H9ClN4O", "space_group": "P-1", "property": "effective masses", "method": {"name": "r²SCAN+rVV10 without spin–orbit coupling or phonons, as the bare bands' conductivity masses, averaged over each edge's carriers at 300 K", "program": "The DFT code and BoltzTraP2 26.3.1"}, "notes": ["A carrier's mass is the harmonic mean over directions.", "The distance to the next band is the least at one k-point, among the states within 0.1 eV of the edge.", "Values are capped at 50 mₑ. A heavier mass is only rough, and the interpolation's noise can make it far too light.", "Coordinates of k are in the reciprocal axes of the conventional cell.", "The remaining notes are on the crystal's structure and ground state.", "In a crystal of molecules, the gap in r²SCAN+rVV10 was typically 35 to 45% narrower than by G₀W₀ in our tests."], "values": {"electron_mass_mₑ": 4.2, "electron_masses_by_direction_mₑ": {"at 18° from [101]": 2.2, "at 32° from a": 5.3, "at 11° from the normal to the ac plane": 13}, "electron_density_of_states_mass_mₑ": 4.1, "effective_density_of_conduction_states_at_300_K_per_cm3": 2.1e+20, "conduction_bottom_at": "zone-boundary point k = (0.5, −0.5, 0.5)", "distance_to_the_next_conduction_band_eV": 0.12, "hole_mass_mₑ": 9.1, "hole_masses_by_direction_mₑ": {"along b": 3.6, "at 4° from a": 23, "at 3° from the normal to the ab plane": "over 50"}, "hole_density_of_states_mass_mₑ": 13, "effective_density_of_valence_states_at_300_K_per_cm3": 1.2e+21, "valence_top_at": "near k = (0.27, 0.55, −0.27)", "distance_to_the_next_valence_band_eV": 0.0}, "structure": {"cell": {"a": 3.844, "b": 11.478, "c": 11.678, "alpha": 116.84, "beta": 91.25, "gamma": 93.46}, "sites": [["C", "2i", 0.0447, 0.1462, 0.3319], ["C", "2i", 0.0568, 0.0858, 0.4193], ["C", "2i", 0.1204, 0.1717, 0.1546], ["C", "2i", 0.1377, 0.5973, 0.8676], ["C", "2i", 0.1569, 0.6147, 0.757], ["C", "2i", 0.2455, 0.4831, 0.865], ["C", "2i", 0.2849, 0.5185, 0.646], ["C", "2i", 0.3757, 0.3883, 0.7545], ["C", "2i", 0.3978, 0.4053, 0.6446], ["H", "2i", 0.0532, 0.8507, 0.4902], ["H", "2i", 0.0361, 0.6709, 0.9537], ["H", "2i", 0.0883, 1.0103, 0.6246], ["H", "2i", 0.1675, 0.9056, 0.0926], ["H", "2i", 0.2306, 0.4674, 0.9494], ["H", "2i", 0.3257, 0.0708, 0.4382], ["H", "2i", 0.292, 0.5327, 0.5608], ["H", "2i", 0.5027, 0.3325, 0.5584], ["H", "2i", 0.4586, 0.0141, 0.8905], ["O", "2i", 0.2116, 0.1537, 0.0478], ["N", "2i", 0.0481, 0.7283, 0.7541], ["N", "2i", 0.0946, 0.7453, 0.645], ["N", "2i", 0.1747, 0.0919, 0.2126], ["N", "2i", 0.3394, 0.9756, 0.1601], ["Cl", "2i", 0.49, 0.7529, 0.2436]], "relaxed_in": "r²SCAN+rVV10", "starting_structure": "a measured one from the Crystallography Open Database"}, "ground_state": {"method": "r²SCAN+rVV10", "program": "dft", "energy_above_hull_meV_per_atom": 288, "magnetic_order": "none"}, "notes_on_the_results": {"notes": ["Holes, whose edge lies at a point near k = (0.27, 0.55, −0.27): 3.59 mₑ along b, 23.1 at 4° from a and 120 at 3° from the normal to the ab plane, with a harmonic mean of 9.08. Their density-of-states mass, with all bands and valleys, is 13.5 mₑ. At the edge's own wavevector, the next band lies 0.04 eV lower. Among the states within 0.1 eV of the edge, that vertical distance falls to zero.", "The remaining notes are on the crystal's structure and ground state.", "Its volume ends 8% smaller than in the measured structure from which it began. The calculation leaves out thermal and zero-point expansion."], "on_the_method": {"known_error": "We have no test on crystals of molecules or on bands as narrow as its electrons' and holes', whose masses depend strongly on the functional, and whose real carriers often hop as small polarons."}}, "run_times": {"this_property": ["r²SCAN+rVV10 single point with band energies, 5 runs (48 atoms, 20 k-points): from 5 s (bands at 1 k-point) to 39 s (bands at 320 k-points) on 16 vCPUs (AMD EPYC), summing to 1.9 min.", "BoltzTraP2, band interpolation and Boltzmann transport (48 atoms, 5 bands, 330 irreducible k-points): 3 s on 4 vCPUs (AMD EPYC).", "Together these used 31 vCPU-minutes."]}}